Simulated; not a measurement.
{"formula": "SrGa2Se2S2", "space_group": "Cccm", "property": "spin–orbit splittings at the band edges", "method": {"name": "r²SCAN with spin–orbit coupling", "program": "dft", "known_error": "In our tests on 11 semiconductors with no atom heavier than tellurium, r²SCAN's split-off energies were typically 5% under the measured ones (in Carrier and Wei, arXiv:cond-mat/0403409), while its gaps are usually too narrow, and its spin splittings have had only one test against measurement (Sakano et al., arXiv:1205.3005)."}, "notes": ["The bands, and so the gap, were made self-consistent with spin–orbit coupling, with no atom moved.", "The crystal has an inversion, which with time reversal keeps every level twofold, so no band's spins are split.", "Coordinates of k are in the reciprocal axes of the conventional cell.", "The remaining notes are on the crystal's structure and ground state.", "The gap in r²SCAN+rVV10 is typically 20 to 30% too narrow, by our tests."], "values": {"r²SCAN_gap_without_the_coupling_eV": 2.6, "r²SCAN_gap_with_the_coupling_eV": 2.58, "valence_top_at": "near k = (0, 0.42, 0)", "conduction_bottom_at": "zone-boundary point k = (0, 1, 0)", "valence_spin_splitting_meV": 0, "valence_spin_splitting_coefficient_α_eV_Å": 0, "conduction_spin_splitting_meV": 0, "conduction_spin_splitting_coefficient_α_eV_Å": 0}, "structure": {"cell": {"a": 6.145, "b": 10.638, "c": 10.711}, "sites": [["Sr", "4a", 0, 0, 0.25], ["Ga", "8l", 0.0061, 0.2637, 0], ["Se", "8k", 0.25, 0.25, 0.3296], ["S", "8l", 0.2292, 0.0873, 0]], "relaxed_in": "r²SCAN+rVV10", "starting_structure": "a calculated one, made by putting other elements into a structure from the Materials Project or the Crystallography Open Database and relaxing it with the learned potential PET-OMat"}, "ground_state": {"method": "r²SCAN+rVV10", "program": "dft", "energy_above_hull_meV_per_atom": 15, "magnetic_order": "none"}, "notes_on_the_results": {"notes": ["Without the coupling, neither edge is a threefold level that lies clear of the other bands, so no split-off energy is given."]}, "run_times": {"this_property": ["r²SCAN single point, 2 runs (14 atoms): 15 s (32 k-points) and 18 s (108 k-points) on 4 vCPUs (AMD EPYC).", "r²SCAN single point with band energies (14 atoms, 32 k-points, bands at 55 k-points): 15 s on 16 vCPUs (AMD EPYC).", "r²SCAN single point with band energies (14 atoms, 32 k-points, bands at 11 k-points): 13 s on 4 vCPUs (AMD EPYC).", "r²SCAN+SOC single point with band energies (14 atoms, 32 k-points, with a search for the band edges over many further k-points): 18 s on 16 vCPUs (AMD EPYC).", "Together these used 12 vCPU-minutes."]}}